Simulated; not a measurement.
{"formula": "Ba6RhIr", "space_group": "C2/m", "property": "Bader charges", "method": {"name": "r²SCAN+rVV10, with Bader's analysis of the density", "program": "our DFT code", "known_error": "In our tests on over 100 crystals, our DFT code's and VASP's mean charges of an element differed by 0.01 e in the median, and by about 0.3 e at most, in perchlorates, where our DFT code's match a calculation with all the electrons."}, "notes": ["Sites are numbered by element in the order of the structure's list, and are given only where an element's atoms differ by 0.05 e or more.", "A Bader charge is not an oxidation state: in a salt it's usually smaller, and in an alloy it also counts how the atoms share the space.", "Our own script averages the atoms' charges, and gives any maximum of the density on a bond between two like atoms of a non-metal or metalloid to those atoms.", "Electrons between the atoms, as in an electride, count as an atom's unless the density has a maximum there.", "The values leave out spin–orbit coupling."], "structure": {"cell": {"a": 7.631, "b": 13.485, "c": 7.634, "beta": 107.62}, "sites": [["Ba", "4i", 0.2498, 0, 0.7483], ["Ba", "8j", 0.2481, 0.349, 0.749], ["Rh", "2a", 0, 0, 0], ["Ir", "2d", 0, 0.5, 0.5]], "relaxed_in": "r²SCAN+rVV10", "starting_structure": "a calculated one from the Alexandria database"}, "values": {"mean_charges_e": {"Ba": 0.65, "Rh": -1.85, "Ir": -2.02}, "charges_of_unlike_sites_e": {"Ba1": 0.45, "Ba2": 0.75}, "mean_basin_volumes_Å3": {"Ba": 48.0, "Rh": 42.7, "Ir": 43.9}}, "ground_state": {"method": "r²SCAN+rVV10", "program": "our DFT code", "energy_above_hull_meV_per_atom": 30, "magnetic_order": "none"}, "run_times": {"this_property": ["Our DFT code, r²SCAN+rVV10 single point with Bader charges (8 atoms, 294 k-points): 23 s on 16 vCPUs (AMD EPYC)."]}}